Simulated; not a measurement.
{"formula": "Ca2ZrO4", "space_group": "Pbam", "property": "dielectric response", "method": {"name": "r²SCAN perturbation theory, at 0 K", "program": "dft", "known_error": "In our tests against measurements, in r²SCAN, electronic permittivities under 5, in transition metals' compounds, were typically 10% off (4 crystals), and static ones under 20 were 4% off (85, mostly measured at room temperature)."}, "notes": ["The indices and the reflectance, at normal incidence, hold well below the gap and above the vibrations, and the polarisability is by Clausius and Mossotti's relation. A single permittivity is a mean over directions, and the single index and the reflectance follow from the mean electronic permittivity. The principal indices are listed lowest first, and the birefringence is their spread.", "Tensors have x along a and y in the plane of a and b, and a Born tensor is that of the atom at its site's listed position, with a row for each direction of the field. An element's sites are numbered in the structure's order.", "The listed frequencies are harmonic, at Γ and transverse, with each degenerate set given once. Stability away from Γ wasn't calculated.", "The remaining notes are on the crystal's structure and ground state.", "The gap in r²SCAN is typically 20 to 30% too narrow, by our tests."], "caution": "The crystal's structure or ground state is in some doubt; see the notes after the results.", "structure": {"cell": {"a": 5.716, "b": 9.854, "c": 3.289}, "sites": [["Ca", "4g", 0.0667, 0.3197, 0], ["Zr", "2b", 0, 0, 0.5], ["O", "4g", 0.2293, 0.0439, 0], ["O", "4h", 0.1389, 0.8055, 0.5]], "relaxed_in": "r²SCAN", "starting_structure": "a calculated one from the Open Quantum Materials Database"}, "values": {"static_permittivity": 18.6, "electronic_permittivity": 3.83, "ionic_permittivity": 14.7, "refractive_index": 1.96, "principal_refractive_indices": [1.918, 1.94, 2.01], "birefringence": 0.092, "reflectance_below_the_gap": 0.105, "electronic_polarisability_Å3_per_formula_unit": 10.7, "static_permittivity_tensor": [[12.7, 0, 0], [0, 17.8, 0], [0, 0, 25.3]], "electronic_permittivity_tensor": [[3.68, 0, 0], [0, 3.76, 0], [0, 0, 4.04]], "born_charges_e": [{"site": "Ca", "mean": 2.39, "tensor": [[2.69, 0.14, 0], [0.39, 2.3, 0], [0, 0, 2.19]]}, {"site": "Zr", "mean": 4.95, "tensor": [[3.79, -0.38, 0], [-0.49, 4.96, 0], [0, 0, 6.1]]}, {"site": "O1", "mean": -2.48, "tensor": [[-2.45, -0.37, 0], [-0.31, -1.89, 0], [0, 0, -3.09]]}, {"site": "O2", "mean": -2.39, "tensor": [[-2.13, 0.36, 0], [0.46, -2.89, 0], [0, 0, -2.14]]}], "infrared_active_frequencies_cm-1": [109, 144, 154, 159, 220, 248, 283, 286, 313, 376, 377, 385, 402, 415, 461, 498, 605], "permittivity_that_each_adds": [0.81, 2.6, 0.08, 0.16, 1.77, 0.41, 0.87, 4.39, 1.14, 0.61, 0.1, 0.87, 0.14, 0.59, 0.0, 0.21, 0.0], "other_optical_frequencies_cm-1": [102, 146, 148, 182, 185, 206, 231, 276, 278, 279, 335, 350, 356, 373, 376, 402, 407, 478, 496, 562, 630, 652], "highest_polar_longitudinal_frequency_cm-1": 658}, "ground_state": {"method": "r²SCAN", "program": "dft", "energy_above_hull_meV_per_atom": 0, "magnetic_order": "none"}, "notes_on_the_results": {"notes": ["Of the 14.7 that the ions add to the mean permittivity, 4.39 comes from the vibration at 286 cm⁻¹ (kinetic energy 73% O and 25% Ca), 2.60 from that at 144 cm⁻¹ (58% Zr and 32% Ca) and 1.77 from that at 220 cm⁻¹ (53% Ca, 24% O and 23% Zr). The lowest vibration that adds 0.1 or more is at 109 cm⁻¹ (57% Zr, 31% O and 12% Ca), and adds 0.81. The polar vibrations' mean frequency, weighted by what each adds and taken over inverse squares, is 209 cm⁻¹.", "The lowest optical vibration's kinetic energy is 93% Zr, and the highest one's 95% O.", "The structure's symmetry forbids piezoelectricity.", "The remaining notes are on the crystal's structure and ground state.", "Learned potentials relaxed some other structures of this formula and put them higher, and DFT didn't calculate them, so one may still be lower."]}, "run_times": {"this_property": ["r²SCAN DFPT Γ-point phonons, permittivity and Born charges with their ground state (14 atoms, 60 k-points): 2.1 min on 16 vCPUs (AMD EPYC)."]}}